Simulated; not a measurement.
{"formula": "HfZrGe2", "space_group": "Pmc2_1", "property": "relaxed structure and formation energy", "method": {"name": "r²SCAN", "program": "dft", "known_error": "On alloys and other crystals with few anions or none in our tests, it missed measured formation enthalpies by 0.05 eV per atom and volumes by 1.5% on average. Its competing phases and elements may have used any of our builds. Put on one zero, their energies agreed within 0.13 meV per atom in nine of ten, but about one magnetic run in fifty ended in another state."}, "notes": ["A learned potential took the relaxation's first steps, and DFT finished it. No distortion of lower symmetry was looked for, except any that an order of spins or orbitals brings, so the crystal may be unstable against one.", "The values with spin–orbit coupling rest on a further run, with no atom moved. All the others leave it out.", "The hull is built from a list of measured and predicted phases of these elements, in the same method. Most of those were relaxed by a learned potential and then loosely by DFT, which in a few left the potential's cell as it was.", "In our tests the cohesive energies of 22 transition metals missed by 0.4 eV per atom on average, and a compound carries its elements' errors in proportion.", "The states at the Fermi level are averaged over about 0.1 eV.", "A label such as Ge1 counts that element's sites, in the structure's order.", "The formation energy is relative to hcp Hf, ω-Zr (lower in r²SCAN than its usual form) and diamond Ge.", "Our list of phases has no other structure of this formula, so none was compared."], "values": {"formation_energy_eV_per_atom": -0.781, "energy_above_hull_meV_per_atom": 15, "cohesive_energy_eV_per_atom": 5.73, "band_gap_eV": 0.0, "states_at_fermi_level_per_eV_per_atom": 0.17, "unenhanced_sommerfeld_coefficient_mJ_per_K2_per_mol_of_atoms": 0.39, "density_g_per_cm3": 9.33, "volume_Å3_per_atom": 18.47, "magnetic_order": "none", "formation_energy_with_spin_orbit_eV_per_atom": -0.783, "band_gap_with_spin_orbit_eV": 0.0, "states_at_fermi_level_with_spin_orbit_per_eV_per_atom": 0.15, "dimensions_of_bonding": 3, "is_polar": true, "nearest_neighbours_Å": {"Ge–Ge": 2.65, "Zr–Ge": 2.72, "Hf–Ge": 2.73}, "neighbours": {"Hf": "7 Ge at 2.73 to 3.03 Å, 6 Zr (4 at 3.47 and 2 at 3.48 Å) and 2 Hf at 3.73 Å", "Zr": "7 Ge at 2.72 to 3.03 Å, 6 Hf (4 at 3.47 and 2 at 3.48 Å) and 2 Zr at 3.74 Å", "Ge1": "2 Ge at 2.65 Å, 3 Hf (1 at 2.73, 1 at 2.94 and 1 at 3.03 Å) and 4 Zr (2 at 2.75 and 2 at 2.77 Å)", "Ge2": "2 Ge at 2.65 Å, 3 Zr (1 at 2.72, 1 at 2.95 and 1 at 3.03 Å) and 4 Hf (2 at 2.75 and 2 at 2.76 Å)"}, "lowest_mixture_of_other_formulas": [{"formula": "Hf3Zr2Ge4", "space_group": "P2_1/c", "share_of_atoms": 0.75, "formation_energy_eV_per_atom": -0.853, "structure_is_by_analogy": true}, {"formula": "ZrGe2", "space_group": "Cmcm", "share_of_atoms": 0.25, "formation_energy_eV_per_atom": -0.625, "structure_is_from": "the Materials Project"}], "energy_above_that_mixture_meV_per_atom": 15}, "structure": {"cell": {"a": 3.912, "b": 5.371, "c": 7.033}, "sites": [["Hf", "2a", 0, 0.1166, 0], ["Zr", "2b", 0.5, 0.3822, 0.3543], ["Ge", "2a", 0, 0.4049, 0.6289], ["Ge", "2b", 0.5, 0.0956, 0.7254]], "relaxed_in": "r²SCAN", "before_relaxation": {"source": "a calculated one from the Alexandria database", "space_group": "Pmc2_1", "cell": {"a": 3.929, "b": 5.405, "c": 7.064}, "sites": [["Hf", "2a", 0, 0.116, 0], ["Zr", "2b", 0.5, 0.3824, 0.3534], ["Ge", "2a", 0, 0.4059, 0.6279], ["Ge", "2b", 0.5, 0.0949, 0.7255]]}}, "notes_on_the_results": {"notes": ["The relaxed crystal is itself among the listed phases, one from Alexandria.", "No lower state came from starting with parallel spins.", "It has no gap, as the valence and conduction bands overlap, by at least 0.60 eV.", "With spin–orbit coupling it has no gap, as the valence and conduction bands overlap by at least 0.51 eV. Without it there is none, as they overlap by at least 0.60 eV. The two overlaps come from different k-points, so a change in them needn't all be the coupling's."]}, "run_times": {"relaxation_and_ground_state": ["The learned potential PET-MAD, first guess at the structure, which DFT may not use (8 atoms): 16 s on 4 vCPUs (AMD EPYC).", "r²SCAN single point, 5 runs (8 atoms): from 12 s (210 k-points, light settings) to 27 s (630 k-points) on 4 vCPUs (AMD EPYC), summing to 98 s.", "r²SCAN relaxation, 2 runs (8 atoms): 13 s (280 k-points, 6 steps) and 16 s (630 k-points, 4 steps) on 16 vCPUs (AMD EPYC).", "r²SCAN single point with band energies, 2 runs (8 atoms, 280 k-points): 18 s (bands at 270 k-points) and 27 s (bands at 843 k-points) on 16 vCPUs (AMD EPYC).", "r²SCAN single point with band energies, 2 runs (8 atoms, 280 k-points, bands at 25 k-points): 15 to 18 s each on 4 vCPUs (AMD EPYC).", "r²SCAN single point with density of states (8 atoms, 128 k-points, 1,024-point k-mesh for the density of states): 30 s on 4 vCPUs (AMD EPYC).", "r²SCAN+SOC single point with density of states (8 atoms, 128 k-points, 1,024-point k-mesh for the density of states): 48 s on 16 vCPUs (AMD EPYC).", "r²SCAN+SOC single point with band energies (8 atoms, 128 k-points, bands at 16 k-points): 16 s on 16 vCPUs (AMD EPYC).", "Together these used 49 vCPU-minutes."]}}